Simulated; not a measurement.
{"formula": "Sr3WN4", "space_group": "Pmn2_1", "property": "Seebeck coefficient against doping and temperature", "of": {"carriers": "holes"}, "method": {"name": "Boltzmann equation at a constant relaxation time, on HSE06's bands with spin–orbit coupling, as our own script fitted them to its levels and r²SCAN's", "program": "The DFT code and BoltzTraP2 26.3.1", "known_error": "In our only tests with gaps over 1 eV in r²SCAN, on three oxides and TiCoSb, whose gaps reach 2.2 eV, it fell short of all 14 measured coefficients, typically by a third."}, "notes": ["BoltzTraP2 interpolated the bands from 103 k-points that symmetry leaves distinct, and misses further points near the edges by about 2 meV.", "Each mass is that of one parabolic band with as many holes and the same conductivity or Seebeck coefficient.", "The values without an axis are for grains of all orientations side by side.", "While one sign of carrier conducts, the coefficient depends on how the relaxation time changes with energy, and not on its length. The second set of values has scattering in proportion to the density of states, which in doped crystals missed measurements by more, nearly always falling short, and sometimes had the wrong sign.", "Doping only moves the Fermi level in the static crystal's bands, which is crude at 10²¹ per cm³. Phonon drag and polarons are left out, and whether the crystal can be so doped or so heated isn't calculated.", "The remaining notes are on the crystal's structure and ground state.", "The gap in r²SCAN is typically 20 to 30% too narrow, by our tests."], "caution": "Some of these results are doubtful; see the notes after them.", "structure": {"cell": {"a": 7.922, "b": 6.885, "c": 5.69}, "sites": [["Sr", "2a", 0, 0.1437, 0], ["Sr", "4b", 0.2433, 0.3255, 0.4989], ["W", "2a", 0, 0.821, 0.4662], ["N", "2a", 0, 0.0878, 0.5459], ["N", "2a", 0, 0.8161, 0.142], ["N", "4b", 0.2023, 0.692, 0.5525]], "relaxed_in": "r²SCAN", "starting_structure": "a calculated one from the Open Quantum Materials Database"}, "values": {"net_doping_per_cm3": [1e+18, 1e+19, 1e+20, 1e+21], "seebeck_coefficient_microvolt_per_K": {"300 K": [604, 407, 219, 103], "600 K": [740, 542, 347, 179], "900 K": [808, 610, 413, 225]}, "seebeck_coefficient_with_scattering_by_density_of_states_microvolt_per_K": {"300 K": [534, 337, 149, 1], "600 K": [639, 441, 245, 71], "900 K": [711, 513, 316, 131]}, "seebeck_coefficient_by_axis_microvolt_per_K": {"a": {"300 K": [618, 421, 234, 120], "600 K": [756, 558, 363, 189], "900 K": [809, 611, 413, 220]}, "b": {"300 K": [596, 398, 207, 73], "600 K": [709, 511, 316, 145], "900 K": [772, 574, 377, 189]}, "c": {"300 K": [609, 412, 229, 132], "600 K": [773, 575, 382, 214], "900 K": [849, 651, 454, 266]}}, "conductivity_over_relaxation_time_1e18_per_ohm_m_s": {"300 K": [0.012, 0.12, 1.1, 7.9], "600 K": [0.0077, 0.077, 0.75, 6.2], "900 K": [0.0054, 0.054, 0.54, 4.8]}, "conductivity_over_relaxation_time_by_axis_1e18_per_ohm_m_s": {"a": {"300 K": [0.0083, 0.083, 0.81, 6.8], "600 K": [0.0063, 0.063, 0.62, 5.6], "900 K": [0.0047, 0.047, 0.46, 4.2]}, "b": {"300 K": [0.019, 0.19, 1.8, 10], "600 K": [0.01, 0.1, 1.0, 7.4], "900 K": [0.0063, 0.063, 0.61, 5.1]}, "c": {"300 K": [0.0083, 0.082, 0.78, 6.5], "600 K": [0.0064, 0.064, 0.63, 5.8], "900 K": [0.0054, 0.054, 0.54, 5.1]}}, "fermi_level_below_the_valence_band_top_eV": {"300 K": [-0.12, -0.06, 0.01, 0.11], "600 K": [-0.31, -0.19, -0.07, 0.07], "900 K": [-0.54, -0.36, -0.18, 0.01]}, "conductivity_mass_in_electron_masses": {"300 K": [2.4, 2.4, 2.5, 3.6], "600 K": [3.6, 3.7, 3.8, 4.5], "900 K": [5.2, 5.2, 5.3, 5.8]}, "seebeck_mass_in_electron_masses": {"300 K": [2.4, 2.4, 2.4, 3.7], "600 K": [3.4, 3.4, 3.4, 4.0], "900 K": [3.8, 3.8, 3.8, 4.0]}, "highest_power_factor_over_relaxation_time_1e10_W_per_m_K2_s": {"300 K": 8.3, "600 K": 20, "900 K": 24}, "doping_at_that_power_factor_per_cm3": {"300 K": 1e+21, "600 K": 1e+21, "900 K": 1e+21}, "seebeck_coefficient_at_that_power_factor_microvolt_per_K": {"300 K": 103, "600 K": 179, "900 K": 225}, "gap_of_these_bands_eV": 3.13}, "ground_state": {"method": "r²SCAN", "program": "dft", "energy_above_hull_meV_per_atom": 49, "magnetic_order": "none"}, "notes_on_the_results": {"notes": ["The bands are r²SCAN's, corrected by a fit to HSE06's own levels at 38 k-points. Near the edges the fit misses a point that is left out of it by about 7 meV, on average.", "The bands have a gap of 3.13 eV, against a gap of 2.47 eV in r²SCAN with spin–orbit coupling.", "Within 0.3 eV of their top, the valence bands have maxima at the zone-boundary point k = (0, 0.5, 0) (one valley), at Γ (one valley, 0.12 eV lower), at the zone-boundary point k = (0.5, 0.5, 0) (one valley, in one spin–orbit branch, 0.14 eV lower), at Γ (one valley, 0.15 eV lower) and further off at other points. Here k is in the reciprocal axes of the conventional cell. Valleys with a barrier of under 15 meV between them count as one. Where the coupling parts the spins, a valley that is named for a point may lie beside it.", "The highest power factor is sought among the dopings of 10¹⁷ to 10²¹ per cm³ that give the coefficient the carriers' own sign, and leave the Fermi level within 0.5 eV of the gap. At 300, 600 and 900 K it is still rising at one of those limits.", "The remaining notes are on the crystal's structure and ground state.", "The crystal lies 49 meV per atom above another structure of this formula, one built by analogy with a form of Sr₃MoN₄, in space group C2/c."]}, "run_times": {"this_property": ["r²SCAN+SOC single point with band energies, 5 runs (16 atoms, 36 k-points): from 17 s (bands at 4 k-points) to 56 s (bands at 80 k-points) on 16 vCPUs (AMD EPYC), summing to 2.6 min.", "Gaussian-process model of a hybrid's correction to the bands, 3 runs: 2 s each on 4 vCPUs, summing to 6 s.", "HSE06+SOC single point with band energies, 3 runs (16 atoms, 3×3×3 k-mesh, light settings): from 1.7 min (bands at 9 k-points) to 2.2 min (bands at 12 k-points) on 32 vCPUs (AMD EPYC), summing to 5.9 min.", "BoltzTraP2, band interpolation and Boltzmann transport (16 atoms, 26 bands, 103 irreducible k-points): 7 s on 4 vCPUs (Intel Xeon).", "BoltzTraP2, band interpolation and search for valleys (16 atoms, 26 bands, 103 irreducible k-points): 2 s on 4 vCPUs (Intel Xeon).", "Together these used 3.8 vCPU-hours."]}}